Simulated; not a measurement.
{"formula": "LiAg3Cl6", "space_group": "Cmmm", "property": "relaxed structure and formation energy", "method": {"name": "r²SCAN", "program": "dft", "known_error": "On oxides and halides in our tests, it missed measured formation enthalpies by 0.07 eV per atom and volumes by 1% on average. Its competing phases and elements may have used any of our builds. Put on one zero, their energies agreed within 0.13 meV per atom in nine of ten, but about one magnetic run in fifty ended in another state."}, "notes": ["A learned potential took the relaxation's first steps, and DFT finished it. No distortion of lower symmetry was looked for, except any that an order of spins or orbitals brings, so the crystal may be unstable against one.", "The hull is built from a list of measured and predicted phases of these elements, in the same method. Most of those were relaxed by a learned potential and then loosely by DFT, which in a few left the potential's cell as it was.", "In our tests the cohesive energies of 22 transition metals missed by 0.4 eV per atom on average, and a compound carries its elements' errors in proportion.", "A label such as Ag1 counts that element's sites, in the structure's order.", "The formation energy is relative to bcc Li, fcc Ag and Cl₂ molecules.", "Our list of phases has no other structure of this formula, so none was compared."], "caution": "Some of these results are doubtful; see the notes after them.", "values": {"formation_energy_eV_per_atom": -0.81, "energy_above_hull_meV_per_atom": 71, "cohesive_energy_eV_per_atom": 2.61, "band_gap_eV": 0.0, "states_at_fermi_level_per_eV_per_atom": 0.25, "unenhanced_sommerfeld_coefficient_mJ_per_K2_per_mol_of_atoms": 0.59, "density_g_per_cm3": 3.75, "volume_Å3_per_atom": 24.06, "magnetic_order": "none", "dimensions_of_bonding": 3, "is_polar": false, "nearest_neighbours_Å": {"Ag–Cl": 2.37, "Li–Cl": 2.72}, "neighbours": {"Li": "4 Cl at 2.72 Å [LiCl₄ square, angles 87 to 93°]", "Ag1": "4 Cl at 2.37 Å [AgCl₄ square]", "Ag2": "6 Cl (4 at 2.63 and 2 at 2.72 Å) [AgCl₆ octahedron, angles 82 to 98°]", "Cl1": "2 Ag at 2.72 Å and 2 Li at 2.72 Å", "Cl2": "3 Ag (1 at 2.37 and 2 at 2.63 Å)"}, "shortest_distances_of_other_pairs_Å": {"Li–Li": 3.95, "Ag–Ag": 3.95}, "lowest_mixture_of_other_formulas": [{"formula": "Ag3Cl5", "space_group": "C2/m", "share_of_atoms": 0.8, "formation_energy_eV_per_atom": -0.584, "structure_is_by_analogy": true}, {"formula": "LiCl", "space_group": "Fm-3m", "share_of_atoms": 0.2, "formation_energy_eV_per_atom": -2.071, "structure_is_from": "the Materials Project"}], "energy_above_that_mixture_meV_per_atom": 71}, "structure": {"cell": {"a": 9.329, "b": 13.047, "c": 3.953}, "sites": [["Li", "2a", 0, 0, 0], ["Ag", "2b", 0.5, 0, 0], ["Ag", "4f", 0.25, 0.25, 0.5], ["Cl", "4j", 0, 0.1433, 0.5], ["Cl", "8p", 0.1837, 0.3741, 0]], "relaxed_in": "r²SCAN", "before_relaxation": {"source": "a calculated one from the Alexandria database", "space_group": "Cmmm", "cell": {"a": 9.391, "b": 13.084, "c": 4.037}, "sites": [["Li", "2a", 0, 0, 0], ["Ag", "2b", 0.5, 0, 0], ["Ag", "4f", 0.25, 0.25, 0.5], ["Cl", "4j", 0, 0.1411, 0.5], ["Cl", "8p", 0.1856, 0.3734, 0]]}}, "notes_on_the_results": {"notes": ["The states at the Fermi level are averaged over about 0.1 eV. Its bands overlap so little that this average may be what gives it most of them, so they and the Sommerfeld coefficient are only rough.", "Through its 4 Cl, Li shares edges with 2 Li, and corners with 8 Ag. Through its 4 Cl, Ag1 shares corners with 8 Ag (Ag–Cl–Ag 127°). Through its 6 Cl, Ag2 shares edges with 2 Ag, and corners with 4 Li and 6 Ag (Ag–Cl–Ag 118 to 127°).", "No lower state came from starting with parallel or opposed spins.", "It has no gap, as the valence and conduction bands overlap, by at least 0.09 eV.", "By the formula's charges, there are holes on its Ag or its anions, which r²SCAN may spread too far. So the real crystal may have moments or a gap, as most other salts with such holes do in our calculations."]}, "run_times": {"relaxation_and_ground_state": ["The learned potential PET-MAD, first guess at the structure, which DFT may not use (10 atoms): 10 s on 4 vCPUs (AMD EPYC).", "r²SCAN single point, 7 runs (10 atoms): from 8 s (40 k-points, spin-polarised) to 35 s (360 k-points) on 4 vCPUs (Intel Xeon), summing to 2.1 min.", "r²SCAN single point, 3 runs (20 atoms, 48 k-points, spin-polarised, light settings): 11 to 13 s each on 16 vCPUs (Intel Xeon), summing to 35 s.", "r²SCAN relaxation (10 atoms, 150 k-points, 5 steps): 18 s on 16 vCPUs (Intel Xeon).", "r²SCAN single point with band energies, 2 runs (10 atoms, 168 k-points): 9 s (bands at 182 k-points) and 17 s (bands at 528 k-points) on 16 vCPUs (Intel Xeon).", "r²SCAN single point with band energies, 2 runs (10 atoms, 168 k-points): 15 s (bands at 11 k-points) and 28 s (bands at 30 k-points) on 4 vCPUs (Intel Xeon).", "Together these used 33 vCPU-minutes."]}}